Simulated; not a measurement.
{"formula": "GaP", "space_group": "F-43m", "property": "a dopant's or impurity's charge states, levels and formation energy", "of": {"defect": "interstitial Mn"}, "series": ["Guests between the atoms in GaP (F-43m)", "Mn between the atoms in different crystals"], "results": {"r²SCAN": {"method": {"name": "r²SCAN supercell at one k-point, searched from several starting structures in PBEsol, corrected for its size, and set against HSE06's band edges, with the energies of the states that are stable or nearly so from a larger supercell of 128 atoms", "program": "VASP 6.6.1 for the supercells and the alignment of the band edges, and our DFT code for the host's permittivities, gap in HSE06 and competing phases, with our own scripts for the search, the relaxations and the size correction", "known_error": "As it's run here, against 10 measured levels of interstitials (all in Si or Ge), this method was 0.08 eV off on average, or 7% of the gap (18% at worst), where guessing mid-gap is 27% off. Any that it didn't find in the gap (2) count as at its edge. That passed our mark. The tests of the method as it's run here weren't blind: the calculation, and our rules for which values count, were refined after results on those cases had been seen, though nothing was fitted to them. Formation energies were checked only for 8 interstitial 3d metals in Si, and were 0.43 eV (16%) from measured ones on average, and mostly too low.", "formation_energies": "They are VASP's, all lowered by 0.03 eV, which is our DFT code's difference from it on single points at a charge of +1, each with its own elements. That is because VASP's PAW files here are lighter."}, "values": {"host_band_gap_in_HSE06_eV": 2.26, "stable_charges": [2, 1, 0], "transition_levels": [{"charges": "+2/+1", "above_valence_band_eV": 1.08, "below_conduction_band_eV": 1.18}, {"charges": "+1/0", "above_valence_band_eV": 1.64, "below_conduction_band_eV": 0.62}], "formation_energy_with_fermi_level_at_valence_band_top_eV": {"+2": 0.34, "+1": 1.42, "0": 3.06, "-1": 5.33, "-2": 8.36}, "formation_energy_with_fermi_level_in_mid_gap_eV": 2.55, "growth_for_these_energies": {"favours_the_defect": "most", "chemical_potentials_from_elements_at_0_K_eV": {"Mn": -0.49}, "in_equilibrium_with": ["solid MnGa from the Materials Project", "solid Mn₂P (structure by analogy)"]}, "unpaired_electrons": {"+2": 5, "+1": 4, "0": 3}, "capture_of_a_carrier": {"charge_before": 2, "captures": "electron", "zero_phonon_line_eV": 1.18, "relaxation_energy_eV": 0.14, "mean_phonon_energy_meV": 28, "huang_rhys_factor": 5.1, "classical_barrier_to_nonradiative_capture_eV": 1.87, "emission_peak_if_radiative_eV": 1.03, "emission_width_at_300_K_eV": 0.21}}, "bader_charges": {"method": "Bader's partition of r²SCAN's density in our DFT code, on VASP's structures and spins, in units of e. They are usually much smaller than formal charges.", "by_the_cell's_charge": {"+2": {"guest": 0.97, "nearest_neighbours": [{"element": "Ga", "count": 6, "mean_charge": 0.9, "in_the_perfect_crystal": 0.92}, {"element": "P", "count": 4, "mean_charge": -1.0, "in_the_perfect_crystal": -0.92}]}, "+1": {"guest": 0.75, "nearest_neighbours": [{"element": "Ga", "count": 6, "mean_charge": 0.89, "in_the_perfect_crystal": 0.92}, {"element": "P", "count": 4, "mean_charge": -1.0, "in_the_perfect_crystal": -0.92}]}, "0": {"guest": 0.58, "nearest_neighbours": [{"element": "Ga", "count": 5, "mean_charge": 0.87, "in_the_perfect_crystal": 0.92}, {"element": "P", "count": 4, "mean_charge": -1.01, "in_the_perfect_crystal": -0.92}]}}}, "second_code": {"method": "Our DFT code repeated the stable states in r²SCAN as single points on VASP's structures and spins, with its own PAW files and its own energies of the elements. It then searched each for a lower electronic state, with the spin free and the atoms held. The structures, the band edges, any change in a larger supercell and any hydrogen-like estimate are taken from the first calculation, so those aren't checked.", "levels_above_valence_band": {"(+2/+1)": {"VASP_eV": 1.08, "dft_eV": 1.07, "difference_as_percent_of_the_gap": -0.4}, "(+1/0)": {"VASP_eV": 1.64, "dft_eV": 1.63, "difference_as_percent_of_the_gap": -0.4}}, "formation_energy_from_the_elements_in_mid_gap": {"VASP_eV": 2.08, "dft_eV": 2.06, "difference_as_percent": -1.2}, "search_by_charge": {"+2": "It found no state more than 0.05 eV lower.", "+1": "It found no state more than 0.05 eV lower.", "0": "It found no state more than 0.05 eV lower."}}}, "HSE06": {"method": {"name": "HSE06 supercell at one k-point, with the atoms relaxed from where r²SCAN left them after a search in PBEsol, and corrected for its size, with r²SCAN's changes of energy in a larger supercell of 128 atoms", "program": "Our DFT code, after the semilocal runs in VASP 6.6.1, with our own scripts for the search, the relaxations and the size correction", "known_error": "As it's run here, against 9 measured levels of interstitials (all in Si or Ge), this method was 0.13 eV off on average, or 12% of the gap (28% at worst), where guessing mid-gap is 26% off. Any that it didn't find in the gap (2) count as at its edge. That missed our pass mark, since it lacked over a fifth of the levels. It gave no value for 1 more. The tests of the method as it's run here weren't blind: the calculation, and our rules for which values count, were refined after results on those cases had been seen, though nothing was fitted to them."}, "values": {"host_band_gap_eV": 2.26, "stable_charges": [2, 1, 0], "transition_levels": [{"charges": "+2/+1", "above_valence_band_eV": 1.26, "below_conduction_band_eV": 1.0}, {"charges": "+1/0", "above_valence_band_eV": 1.92, "below_conduction_band_eV": 0.34}], "capture_of_a_carrier": {"charge_before": 1, "captures": "hole", "zero_phonon_line_eV": 1.26, "relaxation_energy_eV": 0.2, "mean_phonon_energy_meV": 31, "huang_rhys_factor": 6.6, "classical_barrier_to_nonradiative_capture_eV": 1.37, "emission_peak_if_radiative_eV": 1.06, "emission_width_at_300_K_eV": 0.26}}}, "DD-RSH-CAM": {"method": {"name": "DD-RSH-CAM supercell at one k-point, with the atoms relaxed from where r²SCAN left them after a search in PBEsol, and corrected for its size, with r²SCAN's changes of energy in a larger supercell of 128 atoms", "program": "Our DFT code, after the semilocal runs in VASP 6.6.1, with our own scripts for the search, the relaxations and the size correction", "known_error": "As it's run here, against 9 measured levels of interstitials (all in Si or Ge), this method was 0.23 eV off on average, or 20% of the gap (54% at worst), and mostly too high, where guessing mid-gap is 26% off. Any that it didn't find in the gap (2) count as at its edge. That missed our pass mark, since it lacked over a fifth of the levels. It gave no value for 1 more. The tests of the method as it's run here weren't blind: the calculation, and our rules for which values count, were refined after results on those cases had been seen, though nothing was fitted to them."}, "values": {"host_band_gap_eV": 2.31, "stable_charges": [2, 1, 0], "transition_levels": [{"charges": "+2/+1", "above_valence_band_eV": 1.77, "below_conduction_band_eV": 0.54}, {"charges": "+1/0", "above_valence_band_eV": 2.11, "below_conduction_band_eV": 0.2}], "capture_of_a_carrier": {"charge_before": 1, "captures": "hole", "zero_phonon_line_eV": 1.77, "relaxation_energy_eV": 0.17, "mean_phonon_energy_meV": 34, "huang_rhys_factor": 5.1, "classical_barrier_to_nonradiative_capture_eV": 3.75, "emission_peak_if_radiative_eV": 1.6, "emission_width_at_300_K_eV": 0.24}}}}, "agreement": "The functionals r²SCAN, HSE06 and DD-RSH-CAM agree that this defect can turn positive (a donor level), and that it is stable at a charge of +2, +1 and 0. A level counts here however deep it is, and needn't dope the crystal. Of the levels that can be compared, (+2/+1) differs most: r²SCAN, HSE06 and DD-RSH-CAM put it 48%, 56% and 77% of the way up their gaps, and differ by 29% of the gap. These results aren't independent: the hybrids start from r²SCAN's structures and spins, or from each other's, and try no other charge, and r²SCAN takes HSE06's band edges.", "formation_energy_from_the_elements_in_mid_gap": {"about": "The guest comes from its element at 0 K, and any atom that it replaces returns to its own, so no compound limits their chemical potentials. The Fermi level is in the middle of HSE06's gap, and each method has its own lowest charge there. The elements have r²SCAN's structures and magnetic orders in each method, but for weak moments and moves worth under 0.05 eV, and any change that r²SCAN found in a larger supercell is added in each. Unless it's noted otherwise, the r²SCAN and rev-vdW-DF2 values are VASP's, shifted by our DFT code's difference from it on single points in r²SCAN. The HSE06 value comes from the same code and supercells as its levels, with no dispersion forces. The rev-vdW-DF2 value comes from single points in VASP on r²SCAN's structures and spins, at each charge within 0.5 eV of the lowest in r²SCAN. HSE06's and rev-vdW-DF2's formation energies haven't been checked against measurements. The charge in mid-gap is +1 in r²SCAN, +2 in HSE06, +1 in rev-vdW-DF2. HSE06's value rests on elemental Mn, and a hybrid is poorly suited to a magnetic metal.", "r²SCAN": {"program": "VASP, shifted towards our DFT code", "charge": 1, "energy_eV": 2.06}, "HSE06": {"program": "our DFT code", "charge": 2, "energy_eV": 1.66, "by_charge_with_fermi_level_at_valence_band_top_eV": {"+2": -0.6, "+1": 0.66, "0": 2.58}}, "rev-vdW-DF2": {"program": "VASP, shifted towards our DFT code", "charge": 1, "energy_eV": 2.34}, "agreement": {"on_the_sign": "they agree", "spread_eV": 0.68, "spread_as_percent_of_the_mean_size": 34}}, "explaining_quantities": {"about": "These are for the first supercell, and the charges that came out stable, except those whose energy is only an estimate. Each functional relaxes from the last one's structure, and stops once it's predicted to gain under 8 meV more (16 in r²SCAN, after its first step), so distances may be a few hundredths of an Å off its own minimum, or still the last one's. One k-point can split bonds that should be equal, by as much as 6% for a soft centre in a narrow gap, and so a splitting of that size doesn't show a real distortion. A guest's move off its site may be false too. Orbitals are Kohn–Sham ones at the supercell's one k-point, which misses the band edges, and count from that functional's own valence-band top with no correction for the cell's charge, so they aren't transition levels. The nearest atoms needn't all be bonded.", "host_band_edges_on_r²SCAN's_structure_with_the_mean_potentials_aligned": {"r²SCAN": {"valence_band_top_eV": 0.0, "conduction_band_bottom_eV": 1.85}, "HSE06": {"valence_band_top_eV": -0.25, "conduction_band_bottom_eV": 2.01}}, "host_static_permittivity_in_r²SCAN_principal_values": [11.4, 11.4, 11.4], "r²SCAN": {"moments_and_shares": "within VASP's atomic spheres", "by_charge": {"+2": {"nearest_atoms_Å": {"P": [2.39, 2.39, 2.41, 2.42], "Ga": [2.82, 2.83, 2.83, 2.84, 2.84, 2.85]}, "largest_move_of_a_host_atom_Å": 0.12, "the_cell's_moment_μB": 5, "moment_on_the_guest_μB": 3.97, "highest_filled_orbital": {"eV": -0.12, "percent_on_the_guest": 6}, "lowest_empty_orbital": {"eV": 1.25, "percent_on_the_guest": 70}}, "+1": {"nearest_atoms_Å": {"P": [2.33, 2.39, 2.42, 2.42], "Ga": [2.78, 2.78, 2.79, 2.81, 2.81, 2.84]}, "largest_move_of_a_host_atom_Å": 0.12, "the_cell's_moment_μB": 4, "moment_on_the_guest_μB": 3.42, "highest_filled_orbital": {"eV": 1.12, "percent_on_the_guest": 68}, "lowest_empty_orbital": {"eV": 1.63, "percent_on_the_guest": 57}}, "0": {"nearest_atoms_Å": {"P": [2.3, 2.31, 2.46, 2.47], "Ga": [2.71, 2.76, 2.77, 2.78, 2.78, 2.83]}, "largest_move_of_a_host_atom_Å": 0.11, "the_cell's_moment_μB": 3, "moment_on_the_guest_μB": 2.95, "highest_filled_orbital": {"eV": 1.41, "percent_on_the_guest": 60}, "lowest_empty_orbital": {"eV": 2.05, "percent_on_the_guest": 39}}}}, "HSE06": {"moments_and_shares": "Hirshfeld's and Voronoi's, in our DFT code", "by_charge": {"+2": {"nearest_atoms_Å": {"P": [2.4, 2.4, 2.42, 2.43], "Ga": [2.84, 2.84, 2.84, 2.84, 2.84, 2.85]}, "largest_move_of_a_host_atom_Å": 0.12, "the_cell's_moment_μB": 5, "moment_on_the_guest_μB": 4.11, "highest_filled_orbital": {"eV": -0.21, "percent_on_the_guest": 2}, "lowest_empty_orbital": {"eV": 2.05, "percent_on_the_guest": 36}}, "+1": {"nearest_atoms_Å": {"P": [2.34, 2.4, 2.44, 2.44], "Ga": [2.79, 2.79, 2.79, 2.81, 2.81, 2.83]}, "largest_move_of_a_host_atom_Å": 0.12, "the_cell's_moment_μB": 4, "moment_on_the_guest_μB": 3.52, "highest_filled_orbital": {"eV": 1.12, "percent_on_the_guest": 49}, "lowest_empty_orbital": {"eV": 2.34, "percent_on_the_guest": 18}}, "0": {"nearest_atoms_Å": {"P": [2.32, 2.33, 2.47, 2.48], "Ga": [2.7, 2.77, 2.78, 2.78, 2.79, 2.83]}, "largest_move_of_a_host_atom_Å": 0.12, "the_cell's_moment_μB": 3, "moment_on_the_guest_μB": 3.2, "highest_filled_orbital": {"eV": 1.69, "percent_on_the_guest": 30}, "lowest_empty_orbital": {"eV": 2.58, "percent_on_the_guest": 10}}}}, "DD-RSH-CAM": {"moments_and_shares": "Hirshfeld's and Voronoi's, in our DFT code", "by_charge": {"+2": {"nearest_atoms_Å": {"P": [2.42, 2.42, 2.44, 2.44], "Ga": [2.84, 2.84, 2.85, 2.85, 2.85, 2.85]}, "largest_move_of_a_host_atom_Å": 0.13, "the_cell's_moment_μB": 5, "moment_on_the_guest_μB": 4.35, "highest_filled_orbital": {"eV": -0.22, "percent_on_the_guest": 1}, "lowest_empty_orbital": {"eV": 2.4, "percent_on_the_guest": 14}}, "+1": {"nearest_atoms_Å": {"P": [2.36, 2.44, 2.45, 2.45], "Ga": [2.8, 2.81, 2.83, 2.83, 2.84, 2.84]}, "largest_move_of_a_host_atom_Å": 0.14, "the_cell's_moment_μB": 4, "moment_on_the_guest_μB": 4.13, "highest_filled_orbital": {"eV": 1.8, "percent_on_the_guest": 20}, "lowest_empty_orbital": {"eV": 2.52, "percent_on_the_guest": 11}}, "0": {"nearest_atoms_Å": {"P": [2.37, 2.39, 2.48, 2.48], "Ga": [2.72, 2.81, 2.81, 2.81, 2.83, 2.87]}, "largest_move_of_a_host_atom_Å": 0.14, "the_cell's_moment_μB": 3, "moment_on_the_guest_μB": 3.97, "highest_filled_orbital": {"eV": 1.93, "percent_on_the_guest": 17}, "lowest_empty_orbital": {"eV": 2.64, "percent_on_the_guest": 8}}}}}, "structure": {"host": {"relaxed_in": "r²SCAN", "relaxed_by": "our DFT code", "cell": {"a": 5.452}, "sites": [["Ga", "4a", 0, 0, 0], ["P", "4c", 0.25, 0.25, 0.25]], "starting_structure": "a measured one from the Crystallography Open Database"}, "defect_in_r²SCAN": {"supercell_vectors_Å": [[-8.178, 0.0, 8.178], [0.0, 8.178, 8.178], [-8.178, 8.178, 0.0]], "the_16_nearest_atoms_from_the_guest_by_charge_Å": {"+2": [["P", 1.39, 1.36, -1.39], ["P", -1.39, 1.37, 1.39], ["P", -1.38, -1.41, -1.39], ["P", 1.39, -1.41, 1.39], ["Ga", 0.0, 2.82, 0.0], ["Ga", -2.83, -0.02, 0.0], ["Ga", 0.01, -0.02, 2.83], ["Ga", 2.84, -0.02, 0.0], ["Ga", 0.0, -0.01, -2.84], ["Ga", 0.0, -2.85, 0.0], ["P", -1.38, 4.09, -1.38], ["P", 1.38, 4.08, 1.38], ["P", -4.1, 1.36, -1.38], ["P", 1.38, 1.36, 4.11], ["P", -4.1, -1.4, 1.38], ["P", -1.38, 1.36, -4.11]], "+1": [["P", 1.34, -1.37, 1.32], ["P", -1.35, -1.41, -1.37], ["P", -1.4, 1.4, 1.4], ["P", 1.41, 1.38, -1.4], ["Ga", -2.78, 0.02, -0.02], ["Ga", -0.01, 2.78, -0.02], ["Ga", -0.02, 0.03, 2.79], ["Ga", 0.01, 0.01, -2.81], ["Ga", 2.81, 0.01, -0.03], ["Ga", 0.0, -2.84, -0.02], ["P", -1.37, -1.37, 4.08], ["P", -4.09, -1.36, 1.35], ["P", 1.37, 1.38, 4.08], ["P", 1.37, 4.1, 1.35], ["P", 4.1, 1.38, 1.36], ["P", -4.1, 1.37, -1.39]], "0": [["P", 1.32, -1.35, 1.32], ["P", -1.33, -1.36, -1.32], ["P", -1.43, 1.4, 1.43], ["P", 1.44, 1.41, -1.43], ["Ga", 0.01, 2.71, 0.0], ["Ga", 0.05, 0.02, -2.76], ["Ga", 2.77, 0.02, -0.04], ["Ga", -0.05, 0.02, 2.78], ["Ga", -2.78, 0.01, 0.05], ["Ga", 0.0, -2.83, 0.0], ["P", -1.36, 4.08, -1.35], ["P", -1.36, 1.36, -4.08], ["P", 1.36, 4.08, 1.36], ["P", -4.09, 1.36, -1.36], ["P", 1.36, 1.37, 4.09], ["P", 4.09, 1.37, 1.37]]}}}, "notes": {"on all the methods": ["Charges from +5 to −3 were calculated, in a supercell of 54 atoms whose images lie 11.6 Å apart. There, at one mean-value k-point, away from Γ, VASP relaxed 152 defect structures with PBEsol, and then, with r²SCAN, the best at each charge that the defect held. A relaxation stops, often at its first step in the second functional, once it is predicted to gain under 4 meV more in the first or 8 meV in the second (16 after its first step), and that gain is counted. One that runs out of steps may have up to 50 meV left. The size correction (after Kumagai and Oba) uses a static permittivity of 11.4. Of the structures in PBEsol, 88 began from random places, at charges of +2, +1, 0 and −1. An earlier best structure at each such charge was also relaxed further in PBEsol, towards a tolerance of 0.2 meV. Where PBEsol left other forms near the best there, the lowest few were relaxed in r²SCAN too. Last, two in PBEsol began from the best structure of a nearby charge. That stage, with its finds carried to nearby charges, lowered the first supercell's own state by 0.39 eV at +1.", "Only its likeliest places and some random ones were calculated, so a lower one may have been missed.", "A guest that takes a host atom's site, and leaves that atom between the others, can count as this defect too, but the search often misses such forms. The values aren't compared with those of the two as separate defects, which may cost less.", "Only the nearest neighbours are listed, so longer bonds may be left out.", "Every value leaves out spin–orbit coupling, which in r²SCAN narrows the host's gap by 0.03 eV (1%).", "The host was relaxed with its symmetry kept. On a coarser k-mesh that both codes took, VASP's gap with the supercell's PAW files differs from our DFT code's in HSE06 by +0.000 eV (+0.0%), and in DD-RSH-CAM by +0.011 eV (+0.5%).", "DD-RSH-CAM's share of exact exchange comes from the electronic permittivity in r²SCAN, and wasn't made self-consistent. Fitted to the screening in the random-phase approximation on r²SCAN's bands, its inverse range is 1.25 Å⁻¹.", "The search can still miss a lower structure. In 91 settled defects of a random sample, twelve further random starting structures at each charge that they held lowered the least energy at some Fermi level by over 0.1 eV in 11, in r²SCAN's first supercell. The median of those falls was 0.4 eV (17% of the gap), and the largest 1.9 eV. Counting unstable charges too, 27 of 424 states fell by over 0.1 eV. This record's search had one more round than was tested there, and how often that still misses a structure wasn't measured.", "At a charge of +1, the search's last stage replaced its earlier state, for a gain of under 0.5 eV. That earlier state could still be the lower in a larger supercell or a hybrid.", "To scale any error here, 0.1 eV is 4.4% of this crystal's gap in HSE06. The tests and other runs of ours that the methods' notes cite mostly used earlier builds of the programs."], "on r²SCAN": ["Aligned by the mean electrostatic potential, HSE06's valence-band top lies 0.25 eV below r²SCAN's, and its conduction-band bottom 0.16 eV above r²SCAN's, whose gap is 1.85 eV with the supercell's settings. Unless it is said below, a deep level stays put while those edges move, so its depth changes by that edge's shift.", "With r²SCAN, VASP also relaxed the states that are stable or nearly so in a larger supercell, of 128 atoms whose images lie 15.4 Å apart, and corrected them likewise. That changed their energies by −0.02 eV at +2, +0.05 eV at +1, +0.06 eV at 0 and −0.01 eV at −1. The results include those changes, while the structures and the relaxation that follows a capture are the first cell's. Any other charge takes the change of the nearest one that was repeated. Counting from the valence-band top, the first cell alone gave (+2/+1) at 1.01 eV; (+1/0) at 1.63 eV.", "No negative state was found to be stable in the gap (though the crossing (0/−1) lies only 0.01 eV inside the conduction band).", "At a charge of +2, with five unpaired electrons and 90% of the atoms' spin on one Mn, it has 4 P at 2.39 to 2.42 Å and 6 Ga at 2.82 to 2.85 Å. At a charge of +1, with four unpaired electrons and 92% of the atoms' spin on one Mn, it has 4 P at 2.33 to 2.42 Å and 6 Ga at 2.78 to 2.84 Å. At a charge of 0, with three unpaired electrons and 91% of the atoms' spin on one Mn, it has 4 P at 2.30 to 2.47 Å and 5 Ga at 2.71 to 2.78 Å.", "From its element at 0 K, whatever else that would form, it costs 0.50 eV less.", "At a charge of +2 the defect can capture an electron from the conduction-band bottom, which frees 1.18 eV. The atoms then move, by 1.4 amu^½ Å in mass-weighted distance, and give 0.14 eV to phonons, so the emission peaks at 1.03 eV. Of that relaxation, 0.02 eV is the correction for the cell's size, mostly for the ions' polarisation beyond it. The motion and its forces are only those within the cell. By the forces that set off that motion, the phonons' mean energy is 28 meV, and so the Huang–Rhys factor is 5.1. That makes the band 0.15 eV wide at half its height in the cold, and 0.21 eV at 300 K. The two states' parabolas cross 1.9 eV up, which is the classical barrier to capture without light. Any error in HSE06's gap passes into these energies. Stiff modes rule the phonons' mean energy, so the Huang–Rhys factor is a lower bound. This isn't the light of a transition within Mn's own d or f shells, which wasn't calculated. In our tests of an earlier version of this method in GaN, emission peaks were 0.15 to 0.9 eV too low, or 4 to 26% of its gap.", "Where Mn has a partly filled d or f shell, its levels are less sure, since r²SCAN misplaces such a shell.", "With the Fermi level at the valence-band top, the formation energy is 11.59 eV at a charge of −3. By these runs that charge is never stable, and in a larger cell the defect may not keep it.", "No formation energy is given at a charge of +4 or +3, where the spin that lay lowest in PBEsol had some of its charge in a band, so that the one that was kept may be an excited state.", "At a charge of −2, where it isn't stable, the last carriers may be the band's own, which only so small a cell holds near the defect.", "The chemical potentials rest on energies at 0 K in r²SCAN, by our DFT code, of the elements, the host and any competing phases, each relaxed within its symmetry and searched for lower magnetic states in small cells. Those phases were picked from lists of known and predicted crystals by earlier calculations and learned potentials' estimates, so one may have been missed. Unmeasured cells that seem to be only the host with a little of the guest weren't counted."], "on HSE06": ["Our DFT code then relaxed the perfect cell and ten of the defect's structures in HSE06, on the same lattice. The perfect cell's atoms hardly moved. The valence-band top is the perfect cell's highest level, moved by HSE06's step from its k-point to the true top, and the gap of 2.3 eV is HSE06's by our DFT code.", "At each structure's end our DFT code searched for a lower electronic state, with the net spin free. The atoms were held in that search, so it can miss a state that is lower only once they have moved. At a charge of +4 it found a state 1.69 eV lower, with a net moment of 5.0 μB, which isn't counted, since a carrier is in a band or a wide orbital there, which gains too much by exchange with itself in so small a cell. At a charge of −3 the state that counts is that search's, with opposed moments and no net spin, and lies 0.98 eV below the state with no net spin from which the search began, which is part of its gain on relaxing.", "With r²SCAN, VASP also relaxed the states that are stable or nearly so in a larger supercell, of 128 atoms whose images lie 15.4 Å apart, and corrected them likewise. That changed their energies by −0.02 eV at +2, +0.05 eV at +1, +0.06 eV at 0 and −0.01 eV at −1. HSE06 wasn't run in that cell, and its energies at those charges are given the same changes. Any other charge takes the change of the nearest one that was repeated.", "As the Fermi level rises through the gap, the defect's charge goes from +2 to +1, then 0. (+2/+1) lies 1.26 eV above the valence-band top and 1.00 eV below the conduction-band bottom. (+1/0) lies 1.92 eV above the valence-band top and 0.34 eV below the conduction-band bottom. No negative state was found to be stable in the gap (though the crossing (0/−1) lies only 0.19 eV inside the conduction band).", "Counting from the valence-band top, the study from r²SCAN's energies, in the same gap, has (+2/+1) at 1.08 eV; (+1/0) at 1.64 eV.", "At a charge of +2, with five unpaired electrons and 82% of the atoms' spin on one Mn, it has 4 P at 2.40 to 2.43 Å and 6 Ga at 2.84 Å. At a charge of +1, with four unpaired electrons and 87% of the atoms' spin on one Mn, it has 4 P at 2.34 to 2.44 Å and 6 Ga at 2.79 to 2.83 Å. At a charge of 0, with three unpaired electrons and 88% of the atoms' spin on one Mn, it has 4 P at 2.32 to 2.48 Å and 5 Ga at 2.70 to 2.79 Å.", "In HSE06 some of the charge is in a band at a charge of +3, so that state is left out.", "The defect's own relaxation in HSE06 gained 0.05 eV at +4, 0.01 eV at +2, 0.01 eV at +1, 0.01 eV at 0, 0.02 eV at −1, 0.03 eV at −2 and 0.99 eV at −3.", "At a charge of +1 the defect can capture a hole from the valence-band top, which frees 1.26 eV. The atoms then move, by 1.5 amu^½ Å in mass-weighted distance, and give 0.20 eV to phonons, so the emission peaks at 1.06 eV. Of that relaxation, 0.07 eV is the correction for the cell's size, mostly for the ions' polarisation beyond it. The motion and its forces are only those within the cell. By the forces that set off that motion, the phonons' mean energy is 31 meV, and so the Huang–Rhys factor is 6.6. That makes the band 0.19 eV wide at half its height in the cold, and 0.26 eV at 300 K. The two states' parabolas cross 1.4 eV up, which is the classical barrier to capture without light. Any error in HSE06's gap passes into these energies. Stiff modes rule the phonons' mean energy, so the Huang–Rhys factor is a lower bound. This isn't the light of a transition within Mn's own d or f shells, which wasn't calculated. This hybrid's light, as it's calculated here, wasn't checked against measurement.", "Where Mn has a partly filled d or f shell, its levels are less sure, since its starting structures and spins come from semilocal functionals, and a hybrid too can misplace such a shell."], "on DD-RSH-CAM": ["Our DFT code then relaxed the perfect cell and ten of the defect's structures in DD-RSH-CAM, on the same lattice. The perfect cell's atoms hardly moved. The valence-band top is the perfect cell's highest level, moved by DD-RSH-CAM's step from its k-point to the true top, and the gap of 2.3 eV is DD-RSH-CAM's by our DFT code. DD-RSH-CAM's share of exact exchange falls from 100% at short range to 11% at long range, which is the inverse of the crystal's electronic permittivity, and is half way between at 0.4 Å.", "At each structure's end our DFT code searched for a lower electronic state, with the net spin free. The atoms were held in that search, so it can miss a state that is lower only once they have moved. At a charge of −2 it found a state 0.06 eV lower, with a net moment of 3.0 μB, which isn't counted, since a carrier is in a band or a wide orbital there, which gains too much by exchange with itself in so small a cell. At a charge of −3 it found a state 2.83 eV lower, with a net moment of 2.0 μB, which isn't counted, since a carrier is in a band or a wide orbital there, which gains too much by exchange with itself in so small a cell.", "With r²SCAN, VASP also relaxed the states that are stable or nearly so in a larger supercell, of 128 atoms whose images lie 15.4 Å apart, and corrected them likewise. That changed their energies by −0.02 eV at +2, +0.05 eV at +1, +0.06 eV at 0 and −0.01 eV at −1. DD-RSH-CAM wasn't run in that cell, and its energies at those charges are given the same changes. Any other charge takes the change of the nearest one that was repeated.", "As the Fermi level rises through the gap, the defect's charge goes from +2 to +1, then 0. (+2/+1) lies 1.77 eV above the valence-band top and 0.54 eV below the conduction-band bottom. (+1/0) lies 2.11 eV above the valence-band top and 0.20 eV below the conduction-band bottom. No negative state was found to be stable in the gap (though the crossing (0/−1) lies only 0.14 eV inside the conduction band).", "Counting from the valence-band top, the study from r²SCAN's energies, in HSE06's gap of 2.3 eV, has (+2/+1) at 1.08 eV; (+1/0) at 1.64 eV. That puts (+2/+1) 1.18 eV and (+1/0) 0.62 eV below HSE06's conduction-band bottom.", "At a charge of +2, with five unpaired electrons and 87% of the atoms' spin on one Mn, it has 4 P at 2.43 Å and 6 Ga at 2.85 Å. At a charge of +1, with four unpaired electrons and 90% of the atoms' spin on one Mn, it has 4 P at 2.36 to 2.45 Å and 6 Ga at 2.80 to 2.84 Å. At a charge of 0, with three unpaired electrons and 79% of the atoms' spin on one Mn, it has 4 P at 2.37 to 2.48 Å and 6 Ga at 2.72 to 2.87 Å.", "In DD-RSH-CAM some of the charge is in a band at a charge of +4 and +3, so those are left out.", "The defect's own relaxation in DD-RSH-CAM gained 0.03 eV at +2, 0.08 eV at +1, 0.11 eV at 0, 0.17 eV at −1, 0.23 eV at −2 and 0.10 eV at −3.", "At a charge of +1 the defect can capture a hole from the valence-band top, which frees 1.77 eV. The atoms then move, by 1.3 amu^½ Å in mass-weighted distance, and give 0.17 eV to phonons, so the emission peaks at 1.60 eV. Of that relaxation, 0.07 eV is the correction for the cell's size, mostly for the ions' polarisation beyond it. The motion and its forces are only those within the cell. By the forces that set off that motion, the phonons' mean energy is 34 meV, and so the Huang–Rhys factor is 5.1. That makes the band 0.18 eV wide at half its height in the cold, and 0.24 eV at 300 K. The two states' parabolas cross 3.7 eV up, which is the classical barrier to capture without light. Any error in DD-RSH-CAM's gap passes into these energies. Stiff modes rule the phonons' mean energy, so the Huang–Rhys factor is a lower bound. This isn't the light of a transition within Mn's own d or f shells, which wasn't calculated. This hybrid's light, as it's calculated here, wasn't checked against measurement.", "Where Mn has a partly filled d or f shell, its levels are less sure, since its starting structures and spins come from semilocal functionals, and a hybrid too can misplace such a shell."]}, "run_times": ["HSE06 single point, with a search for lower states, in our DFT code (54 atoms): 12 s on one H200.", "HSE06 relaxation, with a search for lower states, in our DFT code (54 atoms): 13 s on one H200.", "HSE06 band edges of the host in our DFT code (2 atoms): 6 s on 16 vCPUs (AMD EPYC).", "HSE06 relaxation, with a search for lower states, in our DFT code, 11 runs (55 atoms): 245 to 1,575 s each on 8 vCPUs (AMD EPYC, Intel Xeon).", "DD-RSH-CAM single point, with a search for lower states, in our DFT code (54 atoms): 22 s on one H200.", "DD-RSH-CAM relaxation, with a search for lower states, in our DFT code (54 atoms): 11 s on one H200.", "DD-RSH-CAM band edges of the host in our DFT code (2 atoms): 7 s on 16 vCPUs (AMD EPYC).", "DD-RSH-CAM relaxation, with a search for lower states, in our DFT code, 11 runs (55 atoms): 340 to 2,453 s each on 8 vCPUs (AMD EPYC, Intel Xeon).", "HSE06 single point, with a search for lower states, in our DFT code (55 atoms): 203 s on 8 vCPUs (AMD EPYC).", "DD-RSH-CAM single point, with a search for lower states, in our DFT code (55 atoms): 273 s on 8 vCPUs (AMD EPYC).", "HSE06 single point of a reference in our DFT code (29 atoms): 716 s on 8 vCPUs (AMD EPYC).", "r²SCAN single point, with a search for lower states, in our DFT code, 4 runs (54 to 55 atoms): 110 to 225 s each on 8 vCPUs (Intel Xeon).", "r²SCAN single point of a reference in our DFT code (29 atoms): 75 s on 8 vCPUs (AMD EPYC)."]}